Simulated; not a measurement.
{"material": "Sn(100) on TaN-ended Ta₂N(−12−11) (ε-Fe₂N structure)", "family": "metal films on conducting carbides and nitrides", "design": {"metal": "Sn(100)", "substrate": "Ta2N(-12-11):TaN"}, "interface": "Sn(100) on TaN-ended Ta₂N(−12−11) (ε-Fe₂N structure)", "metal_structure": "β-tin", "model": "A clean film on a clean face, at 0 K. It is strained to a common cell with at least six of its atoms to a layer, and never to a smaller one or a multiple of that, even where the two lattices match, so it usually meets the face at many different sites. The work of adhesion is the work to part them, or twice the metal's surface energy if that is less. The contact angle follows from it by the Young–Dupré equation.", "method": "r²SCAN+rVV10 with PAW at 450 eV, in the DFT code. The learned potential PET-MAD searched for the face's reconstruction and the film's placing, and DFT relaxed the lowest that it found, with the ceramic's lower half held and the film's outer layers rigid. There is no dipole correction. Each material's crystal and surface energy, and an insulator's band edges, were calculated once beforehand, and aren't among this design's timed runs.", "check_against_measurements": {"summary": "The work of adhesion was compared with published wetting, mostly read at second hand (Samsonov 1980, Xiao 1996, Nicholas 1998, Frage 2002, and others). Nearly all is of liquid drops, whose works were divided by 0.78, the median ratio of the liquids' measured tensions to the calculated surface energies. Only six pairs on these crystals were scored, too few for a verdict. Changes between Ag, Cu, Co and Ni on TiN were 0.89 J/m² off, against 1.68 for predicting none. The one change of substrate was 2.7 J/m² off, against a single doubtful angle for Co on ZrN, so the least change is supported only for a change of metal. On TiN and TiC, Ag, Cu, Co and Sn came out 0.5 to 1.2 J/m² too high. Pairs that reacted in the laboratory or were disputed were left out, though some are allowed here, such as Co on TiC. The angle was not scored, and the height is unchecked. Those six are all on the rock salt structure. Two that were found later, Cu on Mo₂C and Ag on Ti₂SnC, were missed by 0.1 and 0.2 J/m². The second was calculated to wet fully, so its value is just twice silver's surface energy. The other structures are unchecked, as are films of Sb, Bi and compounds.", "properties": {"work of adhesion": {"bar": "missed, with an error in a change of 1.30 J/m² where at most 0.45 was allowed, on 4 independent changes where 8 were needed", "least_change_taken_as_resolved": "1.5 J/m²"}}}, "known_limit": "The work to part is the strained film's, while the metal's surface energy is the unstrained one. The contact angle, the cap on the work of adhesion and any interface energy therefore mix the two, and may be biased where the strain changes the film's area by over 5%, as it does in this cell. The size of that bias wasn't calculated.", "warnings": ["This face's ending names its highest atoms, or an ionic crystal's highest cation, which needn't make up its whole outer plane."], "work_of_adhesion_J_per_m2": 1.19, "work_to_part_J_per_m2": 2.33, "work_to_part_before_sides_relax_J_per_m2": 2.8, "work_to_part_by_PET_MAD_J_per_m2": 2.16, "given_back_as_sides_relax_J_per_m2": {"film": 0.15, "ceramic": 0.33}, "contact_angle_degrees": 0, "metal_surface_energy_J_per_m2": 0.59, "ceramic_surface_energy_mean_of_both_faces_J_per_m2": 2.78, "first_layer_above_highest_ceramic_atom_angstrom": 2.34, "first_layer_to_nearest_ceramic_atom": {"Sn–Ta": {"least_angstrom": 2.88, "mean_angstrom": 2.95, "film_atoms": 12, "film_atoms_near_the_least": 12, "near_means_within_angstrom": 0.35}, "Sn–N": {"least_angstrom": 2.77, "mean_angstrom": 3.45, "film_atoms": 12, "film_atoms_near_the_least": 2, "near_means_within_angstrom": 0.35}}, "in_the_top_angstrom_of_a_cell_of_the_bare_face": "2 N and 6 Ta", "area_angstrom2": 102.1, "film_principal_strains": [-0.034, -0.0483], "angle_as_laid_between_film_shortest_in_plane_bond_and_face_shortest_repeat_degrees": 24.0, "k_mesh": [3, 2, 1], "crystals": ["Ta₂N is indexed in P-31m, with a = 5.279 Å, c = 4.921 Å, as DFT relaxed it. It started from the Materials Project's entry mp-1079438, which PET-MAD relaxed first."], "structure_relaxed_by_PET_MAD": {"cell_angstrom": [[5.792, 7.075, 0.0], [-8.641, 7.075, 0.0], [0.0, 0.0, 30.582]], "elements": ["Ta", "Ta", "Ta", "Ta", "Ta", "Ta", "N", "N", "N", "N", "Ta", "Ta", "Ta", "Ta", "Ta", "Ta", "N", "N", "Ta", "Ta", "Ta", "Ta", "Ta", "Ta", "N", "N", "N", "N", "Ta", "Ta", "Ta", "Ta", "Ta", "Ta", "N", "N", "Ta", "Ta", "Ta", "Ta", "Ta", "Ta", "N", "N", "N", "N", "Ta", "Ta", "Ta", "Ta", "Ta", "Ta", "N", "N", "Ta", "Ta", "Ta", "Ta", "Ta", "Ta", "N", "N", "N", "N", "Ta", "Ta", "Ta", "Ta", "Ta", "Ta", "N", "N", "Sn", "Sn", "Sn", "Sn", "Sn", "Sn", "Sn", "Sn", "Sn", "Sn", "Sn", "Sn", "Sn", "Sn", "Sn", "Sn", "Sn", "Sn", "Sn", "Sn", "Sn", "Sn", "Sn", "Sn", "Sn", "Sn", "Sn", "Sn", "Sn", "Sn", "Sn", "Sn", "Sn", "Sn", "Sn", "Sn", "Sn", "Sn", "Sn", "Sn", "Sn", "Sn", "Sn", "Sn", "Sn", "Sn", "Sn", "Sn"], "positions_angstrom": [[-6.729, 5.519, 13.538], [0.512, 5.486, 13.632], [-1.407, 3.161, 13.661], [-2.851, 10.316, 13.627], [2.414, 7.823, 13.659], [-4.879, 7.847, 13.627], [-1.572, 5.258, 13.428], [-3.038, 12.395, 13.391], [0.331, 7.578, 13.427], [-6.952, 7.618, 13.389], [0.069, 9.726, 13.398], [1.483, 2.665, 13.263], [-3.725, 5.096, 13.397], [3.48, 5.091, 13.265], [-0.392, 0.324, 13.14], [-1.806, 7.392, 13.344], [-1.91, 1.567, 12.331], [-3.303, 8.62, 12.394], [-3.401, 2.783, 11.389], [-4.805, 9.843, 11.366], [-1.467, 5.129, 11.302], [-2.898, 12.197, 11.241], [0.475, 7.499, 11.303], [-6.732, 7.51, 11.24], [0.264, 9.643, 11.23], [1.689, 2.575, 11.151], [-3.607, 4.914, 11.23], [3.602, 4.913, 11.152], [-3.771, 7.052, 10.988], [3.407, 7.068, 10.941], [-1.863, 9.376, 10.986], [-0.463, 2.337, 10.94], [-5.724, 4.688, 10.995], [1.48, 4.698, 10.951], [-7.197, 5.894, 9.946], [-0.002, 5.91, 9.963], [-0.046, 0.038, 8.975], [-1.471, 7.113, 8.975], [0.46, 9.472, 8.974], [1.884, 2.397, 8.974], [-3.403, 4.754, 8.974], [3.814, 4.754, 8.974], [-3.608, 6.893, 8.788], [3.608, 6.893, 8.788], [-1.678, 9.251, 8.788], [-0.253, 2.177, 8.788], [-1.838, 11.378, 8.619], [-0.414, 4.303, 8.619], [-5.725, 6.631, 8.619], [1.492, 6.631, 8.619], [-2.381, 1.95, 8.574], [-3.805, 9.024, 8.574], [1.892, 10.266, 7.622], [-5.324, 10.266, 7.622], [-5.412, 4.431, 6.736], [1.805, 4.431, 6.736], [-3.42, 6.739, 6.606], [3.796, 6.739, 6.606], [-1.487, 9.098, 6.606], [-0.062, 2.023, 6.606], [-1.685, 11.241, 6.297], [-0.261, 4.166, 6.297], [-5.561, 6.509, 6.298], [1.656, 6.509, 6.298], [1.37, 8.58, 6.499], [-5.846, 8.58, 6.499], [-2.348, 4.039, 6.504], [-3.772, 11.113, 6.504], [-7.742, 6.339, 6.347], [-0.525, 6.339, 6.347], [5.266, 7.505, 5.5], [-1.951, 7.505, 5.5], [-0.956, 14.567, 16.102], [-5.398, 18.174, 16.189], [-2.89, 12.219, 16.095], [-7.294, 15.855, 16.188], [0.75, 17.119, 15.54], [-3.437, 20.535, 16.299], [-4.121, 15.186, 15.892], [0.283, 11.584, 15.939], [-6.156, 12.947, 15.988], [-1.67, 9.207, 16.012], [-2.32, 17.616, 15.989], [2.225, 13.968, 16.014], [-2.264, 17.46, 19.073], [2.05, 13.91, 19.128], [-4.202, 15.107, 19.037], [0.129, 11.536, 19.114], [-6.106, 12.724, 19.073], [-1.859, 9.208, 19.119], [-0.862, 14.741, 19.14], [-5.231, 18.241, 19.167], [-2.829, 12.338, 19.141], [-7.165, 15.88, 19.163], [1.002, 17.078, 18.58], [-3.281, 20.607, 19.2], [-1.246, 14.287, 22.148], [-5.567, 17.824, 22.148], [-3.177, 11.929, 22.148], [-7.498, 15.466, 22.148], [0.684, 16.645, 22.148], [-3.636, 20.183, 22.148], [-3.889, 15.466, 22.148], [0.431, 11.929, 22.148], [-5.82, 13.108, 22.148], [-1.5, 9.571, 22.148], [-1.959, 17.824, 22.148], [2.362, 14.287, 22.148], [-2.441, 17.235, 25.082], [1.879, 13.698, 25.082], [-4.372, 14.877, 25.082], [-0.052, 11.339, 25.082], [-6.303, 12.518, 25.082], [-1.982, 8.981, 25.082], [-0.764, 14.877, 25.082], [-5.084, 18.414, 25.082], [-2.695, 12.518, 25.082], [-7.015, 16.056, 25.082], [1.167, 17.235, 25.082], [-3.154, 20.772, 25.082]]}, "structure_relaxed_by_DFT": {"cell_angstrom": [[5.792, 7.075, 0.0], [-8.641, 7.075, 0.0], [0.0, 0.0, 30.582]], "elements": ["Ta", "Ta", "Ta", "Ta", "Ta", "Ta", "N", "N", "N", "N", "Ta", "Ta", "Ta", "Ta", "Ta", "Ta", "N", "N", "Ta", "Ta", "Ta", "Ta", "Ta", "Ta", "N", "N", "N", "N", "Ta", "Ta", "Ta", "Ta", "Ta", "Ta", "N", "N", "Ta", "Ta", "Ta", "Ta", "Ta", "Ta", "N", "N", "N", "N", "Ta", "Ta", "Ta", "Ta", "Ta", "Ta", "N", "N", "Ta", "Ta", "Ta", "Ta", "Ta", "Ta", "N", "N", "N", "N", "Ta", "Ta", "Ta", "Ta", "Ta", "Ta", "N", "N", "Sn", "Sn", "Sn", "Sn", "Sn", "Sn", "Sn", "Sn", "Sn", "Sn", "Sn", "Sn", "Sn", "Sn", "Sn", "Sn", "Sn", "Sn", "Sn", "Sn", "Sn", "Sn", "Sn", "Sn", "Sn", "Sn", "Sn", "Sn", "Sn", "Sn", "Sn", "Sn", "Sn", "Sn", "Sn", "Sn", "Sn", "Sn", "Sn", "Sn", "Sn", "Sn", "Sn", "Sn", "Sn", "Sn", "Sn", "Sn"], "positions_angstrom": [[-6.737, 5.521, 13.472], [0.484, 5.501, 13.541], [-1.434, 3.159, 13.639], [-2.843, 10.311, 13.6], [2.406, 7.842, 13.635], [-4.875, 7.838, 13.606], [-1.608, 5.268, 13.4], [-3.076, 12.39, 13.367], [0.305, 7.602, 13.4], [-6.963, 7.643, 13.372], [0.052, 9.717, 13.324], [1.465, 2.668, 13.224], [-3.729, 5.104, 13.325], [3.461, 5.112, 13.226], [-0.389, 0.317, 13.096], [-1.807, 7.384, 13.298], [-1.923, 1.57, 12.334], [-3.321, 8.626, 12.373], [-3.399, 2.781, 11.346], [-4.807, 9.845, 11.325], [-1.465, 5.135, 11.276], [-2.896, 12.196, 11.228], [0.466, 7.495, 11.277], [-6.734, 7.507, 11.23], [0.266, 9.647, 11.193], [1.686, 2.572, 11.138], [-3.613, 4.907, 11.194], [3.603, 4.913, 11.138], [-3.802, 7.063, 10.967], [3.376, 7.077, 10.931], [-1.883, 9.404, 10.966], [-0.482, 2.368, 10.931], [-5.728, 4.688, 10.956], [1.48, 4.695, 10.91], [-7.191, 5.888, 9.938], [0.005, 5.903, 9.953], [-0.046, 0.038, 8.975], [-1.471, 7.113, 8.975], [0.46, 9.472, 8.974], [1.884, 2.397, 8.974], [-3.403, 4.754, 8.974], [3.814, 4.754, 8.974], [-3.608, 6.893, 8.788], [3.608, 6.893, 8.788], [-1.678, 9.251, 8.788], [-0.253, 2.177, 8.788], [-1.838, 11.378, 8.619], [-0.414, 4.303, 8.619], [-5.725, 6.631, 8.619], [1.492, 6.631, 8.619], [-2.381, 1.95, 8.574], [-3.805, 9.024, 8.574], [1.892, 10.266, 7.622], [-5.324, 10.266, 7.622], [-5.412, 4.431, 6.736], [1.805, 4.431, 6.736], [-3.42, 6.739, 6.606], [3.796, 6.739, 6.606], [-1.487, 9.098, 6.606], [-0.062, 2.023, 6.606], [-1.685, 11.241, 6.297], [-0.261, 4.166, 6.297], [-5.561, 6.509, 6.298], [1.656, 6.509, 6.298], [1.37, 8.58, 6.499], [-5.846, 8.58, 6.499], [-2.348, 4.039, 6.504], [-3.772, 11.113, 6.504], [-7.742, 6.339, 6.347], [-0.525, 6.339, 6.347], [5.266, 7.505, 5.5], [-1.951, 7.505, 5.5], [-0.872, 14.56, 16.136], [-5.41, 18.157, 16.153], [-2.822, 12.153, 16.118], [-7.302, 15.848, 16.148], [0.731, 17.147, 15.443], [-3.444, 20.522, 16.221], [-4.08, 15.133, 15.821], [0.306, 11.558, 15.845], [-6.152, 12.924, 15.927], [-1.662, 9.189, 15.978], [-2.318, 17.595, 15.927], [2.231, 13.949, 15.982], [-2.288, 17.487, 18.979], [2.059, 13.928, 19.044], [-4.204, 15.115, 18.897], [0.144, 11.549, 19.043], [-6.126, 12.738, 18.988], [-1.848, 9.225, 19.044], [-0.885, 14.721, 19.101], [-5.267, 18.22, 19.089], [-2.854, 12.314, 19.083], [-7.181, 15.866, 19.083], [0.982, 17.057, 18.56], [-3.323, 20.593, 19.124], [-1.235, 14.289, 22.06], [-5.556, 17.827, 22.06], [-3.166, 11.931, 22.06], [-7.487, 15.468, 22.06], [0.695, 16.648, 22.06], [-3.625, 20.185, 22.06], [-3.878, 15.468, 22.06], [0.442, 11.931, 22.06], [-5.809, 13.11, 22.06], [-1.489, 9.573, 22.06], [-1.948, 17.827, 22.06], [2.373, 14.289, 22.06], [-2.43, 17.237, 24.994], [1.89, 13.7, 24.994], [-4.361, 14.879, 24.994], [-0.04, 11.342, 24.994], [-6.292, 12.521, 24.994], [-1.971, 8.983, 24.994], [-0.753, 14.879, 24.994], [-5.073, 18.416, 24.994], [-2.684, 12.521, 24.994], [-7.004, 16.058, 24.994], [1.178, 17.237, 24.994], [-3.143, 20.774, 24.994]]}, "work_of_adhesion_is_capped": "The calculated work to part is larger than the metal's own work of cohesion, so the work of adhesion is the latter. The work to part is the interface's, and a margin of under about 0.1 J/m² doesn't settle which would break first.", "run_times": ["search of a film's placings with PET-MAD (120 atoms): 68 s on 16 vCPUs (Intel Xeon).", "r²SCAN+rVV10 relaxation of a slab, 5 runs (48 to 120 atoms): 43 to 426 s each on 16 vCPUs (AMD EPYC, Intel Xeon)."]}